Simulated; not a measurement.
{"formula": "NaYNiH6", "space_group": "F-43m", "property": "optical response and colour of a metal", "method": {"name": "r²SCAN", "program": "dft", "known_error": "In our tests on 21 metals, its reflectance near 633 nm missed the measured one by 4 percentage points in the median, but by 19 to 28 in copper, TiN and AuAl₂, and in an earlier test by 38 in VN."}, "notes": ["The spectrum is that of independent particles, without local fields or spin–orbit coupling. The free electrons' damping isn't calculated, but taken as 0.1 eV. The transitions between bands are smeared by 0.1 eV, and their lifetimes, which would smooth peaks and dips, are left out.", "A reflectance is a flat surface's at normal incidence, and the colour is that of its mirror reflection in daylight. They and ε are means over polarisations. The film is free-standing and has that mean ε, and the sunlight is AM1.5G. The sphere is far smaller than the wavelength, and a value for a range is a mean over photon energy. The dip is the lowest clear local minimum from 390 to 750 nm, and its place is only rough.", "These are the figures of the magnetic order that is given, and can change much with that order. The plasma energy and colour can be far off if the moments are false. Its magnetic order, with its orbitals, has less symmetry than the structure, and so adds to any difference between polarisations. Domains, or warmth, would average that part out."], "caution": "The crystal's structure or ground state is in some doubt; see the notes after the results.", "values": {"unscreened_plasma_energy_of_free_electrons_eV": null, "lowest_plasmon_eV": null, "interband_onset_eV": 0.38, "reflectance_percent": {"450 nm": 30, "550 nm": 20, "633 nm": 23, "650 nm": 27}, "permittivity_at_633_nm": {"ε1": 1.3, "ε2": 4.1}, "dip_in_reflectance": {"wavelength_nm": 590, "reflectance_percent": 17}, "interband_ε2": {"0.5 eV": 3.2, "0.75 eV": 5.1, "1 eV": 4.8, "1.25 eV": 8.3, "1.5 eV": 17, "2 eV": 3.8, "3 eV": 4.6, "5 eV": 5.6}, "colour_CIELAB": {"L*": 53, "a*": 2, "b*": -13, "C*": 13}, "sunlight_absorbed_by_an_opaque_piece_percent": 68, "daylight_through_a_10_nm_film_percent": 65, "width_of_hyperbolic_range_eV": null, "absorption_of_a_small_sphere_in_water_um2_per_um3": {"400 to 700 nm": 20, "700 to 1350 nm": 7.2}, "mean_interband_ε2_from_800_to_2500_nm": 7.8}, "structure": {"cell": {"a": 6.82}, "sites": [["Na", "4a", 0, 0, 0], ["Y", "4b", 0.5, 0.5, 0.5], ["Ni", "4c", 0.25, 0.25, 0.25], ["H", "24g", 0.0112, 0.25, 0.25]], "relaxed_in": "r²SCAN", "starting_structure": "a calculated one, made by putting other elements into a structure from the Materials Project or the Crystallography Open Database and relaxing it with the learned potential PET-OMat"}, "ground_state": {"method": "r²SCAN", "program": "dft", "energy_above_hull_meV_per_atom": 51, "magnetic_order": "antiferromagnetic"}, "notes_on_the_results": {"notes": ["In this method it is a semimetal, whose few free carriers depend on how the Fermi level is smeared. Their plasma energy comes out about 1.1 eV (1.5 along c, 0.8 at 13° from a and 0.8 at 13° from b), which is too rough to count as a value, and the plasmon gets none either.", "Up to 8 eV, the mean ε₂ of the transitions between bands has local peaks of 18 at 1.4 eV, 6.7 at 2.7 eV, 5.6 at 5.1 eV and 7.2 at 6.4 eV. It first reaches 1 at 0.38 eV.", "At 633 nm, depending on the polarisation, the reflectance runs from 21 to 24%, a contrast of 3 points.", "Between 0.5 and 5 eV, a small sphere of it in water absorbs with its most prominent peak at 3.32 eV, where its cross-section for each volume is 34 μm² per μm³ and ε is 1.1 + 3.8i for the polarisation that absorbs most. The sphere's plasmon needs ε₁ near −3.5 and a small ε₂.", "From 6.93 eV to 7.50 eV, ε₁ is negative for one polarisation and positive for another, and that is the widest of several such stretches. But to count as hyperbolic it has to be larger in size than ε₂ in both, and no such range is 0.05 eV wide. Within that stretch it comes nearest at 7.02 eV, where ε is −0.28 + 5.4i along b and 0.29 + 5.5i along c.", "The order of its spins splits polarisations that the structure makes alike, so its contrast between polarisations and any hyperbolic range may owe something to that order, and aren't given as values.", "The remaining notes are on the crystal's structure and ground state.", "Only some starts reach its moments, and DFT often gives such a metal moments that the real one lacks, so this one's may not be real.", "In its magnetic order, a distortion strains the crystal by up to 1.2% and shifts atoms by up to 0.01 Å, which is averaged out in the structure that is given."]}, "run_times": {"this_property": ["r²SCAN single point with independent-particle optics (18 atoms, 500 k-points, 121 bands, k·p interpolation between the k-points, spin-polarised): 70 s on 16 vCPUs (Intel Xeon)."]}}